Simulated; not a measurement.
{"step": "BHCl2* → BHCl* + Cl*", "face": "Rh(111)", "about": "Part of a network of reactions for the thermal atomic layer deposition of Rh on itself. The slab was cut from the crystal at rev-vdW-DF2's lattice (a = 3.811 Å), and is 6.6 Å thick, with its lowest 50% of atoms held. In rev-vdW-DF2's tests of this slab with Cl, CO and an adatom, a finer k-mesh than the energies' moved an energy of adsorption by up to 0.01 eV (0.6%), a wider cell (where the site was the same) by 0.04 eV (2.1%), and more held layers by 0.06 eV (3.0%), where the percentages are of those energies' mean size. The clean slab has no moment in rev-vdW-DF2, but r²SCAN+rVV10 has a magnetic state that is 3 meV an atom lower, which isn't used.", "method": "Plane-wave PAW DFT in our DFT code. rev-vdW-DF2 made the structures and vibrations, from starts that learned potentials proposed, and r²SCAN+rVV10, optB88-vdW and RPBE are single points on those structures. optB88-vdW is close kin to rev-vdW-DF2, so their agreement shows little, and RPBE has no dispersion, so it binds large fragments too weakly. A star marks what is adsorbed. Each fragment is alone in its cell on a clean face, where a film that grows is crowded and rough. Energies are electronic, with no zero-point energy unless they say so. The slab is Rh64, with its lowest 32 atoms held, in a cell of 1.01 nm² by 22.5 Å, with a dipole correction. Its k-mesh is 2×2 shifted for structures and 3×3 shifted for energies, which are extrapolated from a Gaussian smearing of 0.2 eV. Each energy had a search for lower electronic states. rev-vdW-DF2's also tested for a magnet, and the other methods have spin only where it found one. Wavenumbers are with the slab held still, so by the reduced mass the stretch of a bond to one of its atoms is too low, by up to about half where that atom is much the lighter. Reactants and products are each at their lowest found, and apart, from runs that aren't among those timed here. Free molecules and solids were relaxed in rev-vdW-DF2 too, in cells and meshes of their own, and each method has one cutoff for them and the slab. Atoms count as bonded within 1.22 times the sum of their covalent radii plus 0.1 Å, and hollows of different stacking aren't told apart.", "search": "The learned potential PET-MAD began 18 scans and 40 guesses with the bonds half made, and refined the lowest, which it also tried at 24 other places. Another learned potential climbed from 32 copies of the lowest tops. DFT tried 3 of the lowest paths, and a lower one may exist. Moves between sites and conformers are taken to be faster than the step. One calculator jumped between all these structures, which is the likely cause of any warning on its trajectory's energy.", "known_errors": ["Against 15 barriers of small molecules on Ru, Rh, Ir and NiAl, derived from measurements (three are those of functionals that match molecular beams, one of them RPBE), the mean absolute error was 0.41 eV (46% of the mean size) in rev-vdW-DF2, 0.50 (55%) in r²SCAN+rVV10, 0.35 (39%) in optB88-vdW and 0.16 (18%) in RPBE. On average rev-vdW-DF2 put the 7 from the gas 0.56 eV (77%) too low, the 5 splittings on the surface 0.29 eV (31%) too low and the 3 recombinations 0.28 eV (22%) too high. In rev-vdW-DF2, 29 differences between them of over 0.2 eV (0.87 on average) were 58% off, and 86% had the right sign. So rev-vdW-DF2 missed our pass mark (0.2 eV and 25%, with differences under 50% off and 85% right in sign). RPBE met it. Trends between faces are barely tested. No measured case had a halogen, a precursor or a large ligand, or was on Mo or a silicide.", "A random 162 steps were searched again on PET-MAD alone, about three times as hard and from another seed. In rev-vdW-DF2 its top was over 0.1 eV lower (about 14% of a typical barrier) in 24, and that much higher in 11. Only 10 of the lower ones were converged saddles that lead to the products, and those were at most 0.5 eV lower.", "As a test of the program alone, VASP made r²SCAN+rVV10 single points on the same structures for 1099 steps of smaller fragments without spin. Its barriers differed from our DFT code's by a mean 0.004 eV (0.6% of their mean size), and by at most 0.03."], "outcome": "The top is a saddle that was converged on DFT's forces, with a negative curvature along its mode. DFT relaxations from its two sides gave the structures before and after it. Those could stop at 0.05 eV/Å, so either may be a shelf and no true minimum.", "top_above_the_reactants_eV": {"rev-vdW-DF2": 0.11, "r²SCAN+rVV10": 0.1, "optB88-vdW": 0.12, "RPBE": 0.15, "range": "0.05 eV, 42% of their mean size (0.02 eV without RPBE)"}, "top_above_the_free_molecule_eV": {"rev-vdW-DF2": -1.66, "r²SCAN+rVV10": -2.08, "optB88-vdW": -1.5, "RPBE": -0.52, "range": "1.56 eV, 108% of their mean size (0.58 eV without RPBE)", "signs": "agree"}, "reaction_energy_eV": {"rev-vdW-DF2": -0.24, "r²SCAN+rVV10": -0.24, "optB88-vdW": -0.29, "RPBE": -0.14, "range": "0.15 eV, 66% of their mean size (0.05 eV without RPBE)", "signs": "agree"}, "rates": {"about": "By transition-state theory, at kT/h over the highest in free energy of the top and the two sides, with no tunnelling, diffusion or count of equivalent paths. Where two fragments meet, a constant is per site, and is to be multiplied by both coverages. The adsorbate's atoms vibrate harmonically on a rigid slab, with imaginary modes and those under 50 cm⁻¹ raised to that, which understates the entropy of what is loosely bound.", "°C": [200, 300, 400], "forward": {"rev-vdW-DF2_zero_point_change_to_the_top_eV": -0.02, "rev-vdW-DF2_prefactor_over_the_top_at_300_°C_per_s": "5.9e+12", "log10_rate_constant_per_s": {"rev-vdW-DF2": [11.8, 12.0, 12.1], "r²SCAN+rVV10": [11.9, 12.0, 12.2], "optB88-vdW": [11.7, 11.9, 12.1], "RPBE": [11.4, 11.7, 11.9], "range": [0.5, 0.3, 0.3], "range_without_RPBE": [0.2, 0.1, 0.1]}}, "backward": {"rev-vdW-DF2_zero_point_change_to_the_top_eV": -0.03, "rev-vdW-DF2_prefactor_over_the_top_at_300_°C_per_s": "4.4e+12", "log10_rate_constant_per_s": {"rev-vdW-DF2": [9.2, 9.8, 10.2], "r²SCAN+rVV10": [9.2, 9.8, 10.2], "optB88-vdW": [8.5, 9.3, 9.8], "RPBE": [9.9, 10.4, 10.7], "range": [1.4, 1.1, 0.9], "range_without_RPBE": [0.7, 0.5, 0.4]}}, "from_the_gas": {"about": "Of an ideal gas that is trapped at every collision, and then either leaves or takes this step, on 15 sites a nm².", "collisions_per_site_and_s_at_10_Pa": [8900.0, 8100.0, 7400.0], "log10_chance_per_collision": {"rev-vdW-DF2": [0.0, 0.0, 0.0], "r²SCAN+rVV10": [0.0, 0.0, 0.0], "optB88-vdW": [0.0, 0.0, 0.0], "RPBE": [0.0, -0.1, -0.3], "range": [0.0, 0.1, 0.3], "range_without_RPBE": [0.0, 0.0, 0.0]}}}, "in_rev-vdW-DF2": {"apart": {"BHCl2*": "Cl to 1 Rh (×2); B to 3 Rh; H to 1 Rh", "BHCl*": "B to 2 Rh; Cl to 1 Rh", "Cl*": "Cl to 3 Rh"}, "along_the_path": {"before": {"eV_against_the_top_on_the_structures_mesh": -0.1, "parting_Cl1–B2_Å": 1.9, "bonded": "Cl to 1 Rh (×2); B to 3 Rh; H to 1 Rh"}, "top": {"eV_against_the_top_on_the_structures_mesh": 0.0, "parting_Cl1–B2_Å": 2.2, "bonded": "Cl to 1 Rh (×2); B to 3 Rh; H to 1 Rh"}, "after": {"eV_against_the_top_on_the_structures_mesh": -1.08, "parting_Cl1–B2_Å": 3.16, "bonded": "Cl to 3 Rh; B to 3 Rh; H to 3 Rh"}}, "at_the_top": {"bonds_to_the_slab_Å": {"Cl1–Rh(s)": [2.4], "B2–Rh(s)": [2.07, 2.13, 2.25], "H3–Rh(s)": [1.69], "Cl4–Rh(s)": [2.61]}, "own_bonds_Å": {"Cl1–B2": 2.2, "B2–H3": 1.41, "B2–Cl4": 1.82}, "bader_charge_e": -0.26, "bader_charges_e": {"Cl1": -0.41, "B2": 0.97, "H3": -0.23, "Cl4": -0.59}, "work_function_eV": {"clean": 5.43, "with_it": 5.31}, "d_band_centre_of_the_bonded_atoms_when_clean_eV": -1.77, "largest_move_of_a_slab_atom_Å": 0.12, "wavenumbers_cm-1": "169i 45 80 119 149 233 290 413 606 707 1039 1739", "structure_Å": "Cl1 0.00 0.00 2.31; B2 0.75 -1.91 1.51; H3 -0.44 -2.62 1.75; Cl4 2.01 -2.51 2.67; Rh(s) 0.89 -0.30 0.11; Rh(s) -0.50 -2.73 0.07; Rh(s) 2.29 -2.72 0.08"}}, "notes": ["Past the top further bonds part, to give BCl* + Cl* + H*, so the path doesn't end at the equation's products, and any backward rate follows only from detailed balance.", "No barrier was sought between the gas and its adsorbed state."], "run_times": ["a search for a fragment's poses with the learned potential PET-MAD (68 atoms): 411 s on 16 vCPUs (AMD EPYC).", "a search for a step's saddles with the learned potential PET-MAD (68 atoms): 649 s on 16 vCPUs (AMD EPYC).", "rev-vdW-DF2 search for a saddle and its ends in our DFT code, with the learned potential PET-MAD choosing the steps, 2 runs (68 atoms): 433 to 943 s each on 16 vCPUs (AMD EPYC).", "rev-vdW-DF2 relaxation of a slab in our DFT code (64 atoms): 27 s on 16 vCPUs (AMD EPYC).", "rev-vdW-DF2 single point on a slab in our DFT code, with a search for lower electronic states, 3 runs (64 to 68 atoms): 21 to 340 s each on 16 vCPUs (AMD EPYC, Intel Xeon).", "r²SCAN+rVV10 single point on a slab in our DFT code, with a search for lower electronic states, 2 runs (64 to 68 atoms): 103 to 195 s each on 16 vCPUs (AMD EPYC, Intel Xeon).", "optB88-vdW single point on a slab in our DFT code, with a search for lower electronic states, 2 runs (64 to 68 atoms): 36 to 43 s each on 16 vCPUs (AMD EPYC).", "RPBE single point on a slab in our DFT code, with a search for lower electronic states, 2 runs (64 to 68 atoms): 26 to 35 s each on 16 vCPUs (AMD EPYC).", "searches for saddles and their ends with a learned potential, and not DFT (68 atoms): 18 s on one shared H100.", "rev-vdW-DF2 force constants of an adsorbate by finite differences in our DFT code (68 atoms): 307 s on 16 vCPUs (AMD EPYC)."]}